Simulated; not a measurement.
{"step": "Ni(tmeda)Cl2* → NiCl2* + tmeda*", "covered_by": "Si*, 4 in the cell, or 2.6 a nm²", "abbreviations": {"tmeda": "tetramethylethylenediamine, C6H16N2"}, "face": "NiSi(111)", "about": "Part of a network of reactions for the thermal atomic layer deposition of NiSi on itself. The slab was cut from the crystal at rev-vdW-DF2's lattice (a = 5.156, b = 3.364, c = 5.600 Å), and is 8.2 Å thick, with its lowest 57% of atoms held and Ni and Si outermost. In rev-vdW-DF2 it had the lowest surface energy, by only 1 to 3%, of 39 endings of 9 low-index faces that aren't polar, each in its smallest cell, at chemical potentials midway between those of the film's equilibria with its two neighbouring solids. In rev-vdW-DF2's tests of this slab with Cl, CO and an adatom, a finer k-mesh than the energies' moved an energy of adsorption by up to 0.01 eV (0.8%), a wider cell (where the site was the same) by 0.009 eV (0.7%), and more held layers by 0.03 eV (2.3%), where the percentages are of those energies' mean size.", "method": "Plane-wave PAW DFT in our DFT code. rev-vdW-DF2 made the structures and vibrations, from starts that learned potentials proposed, and r²SCAN+rVV10, optB88-vdW and RPBE are single points on those structures. optB88-vdW is close kin to rev-vdW-DF2, so their agreement shows little. RPBE has no dispersion, so it binds large fragments too weakly, to the slab and to each other. A star marks what is adsorbed. Energies are electronic, with no zero-point energy unless they say so. PET-MAD ran with D3 dispersion. The slab is Ni56Si64, with its lowest 68 atoms held, in a cell of 1.54 nm² by 30 Å, with a dipole correction. Its k-mesh is 2×2 shifted for structures and 3×3 shifted for energies, which are extrapolated from a Gaussian smearing of 0.2 eV. Each energy had a search for lower electronic states. rev-vdW-DF2's also tested for a magnet, and the other methods have spin only where it found one. In a bond or a structure the slab's atoms are marked (s) and the layer's (l), and z is from the slab's highest atom under the layer alone. Atoms count as bonded within 1.22 times the sum of their covalent radii plus 0.1 Å, and hollows of different stacking aren't told apart. Wavenumbers are with the slab held still, so by the reduced mass the stretch of a bond to one of its atoms is too low, by up to about half where that atom is much the lighter. The layer is held still too, so the stretch of a heavy atom's bond to one of its light atoms can be several times too low. The layer serves as the surface. Its atoms stay near their places in the lowest arrangement found in which all touch the slab, and none of the slab's moves by over about 1.8 Å. Each energy is taken against that layer alone. Whatever the equation names is added to the whole layer. Whether such a layer would form, or last at a process's temperature, isn't tested here. Each reactant and product is at its lowest found, in a cell of its own with the whole layer.", "the_layer_alone_in_rev-vdW-DF2": {"copies_by_their_bonds": {"Si to 2 Ni and 3 Si": 4}}, "search": "The learned potential PET-MAD began 64 scans, and refined the lowest. DFT tried 2 of its lowest paths, and a lower one may exist. Moves between sites are taken to be faster than the step.", "known_errors": ["Against 15 barriers of small molecules on Ru, Rh, Ir and NiAl, derived from measurements (three are those of functionals that match molecular beams, one of them RPBE), the mean absolute error was 0.41 eV (46% of the mean size) in rev-vdW-DF2, 0.50 (55%) in r²SCAN+rVV10, 0.35 (39%) in optB88-vdW and 0.16 (18%) in RPBE. On average rev-vdW-DF2 put the 7 from the gas 0.56 eV (77%) too low, the 5 splittings on the surface 0.29 eV (31%) too low and the 3 recombinations 0.28 eV (22%) too high. In rev-vdW-DF2, 29 differences between them of over 0.2 eV (0.87 on average) were 58% off, and 86% had the right sign. So rev-vdW-DF2 missed our pass mark (0.2 eV and 25%, with differences under 50% off and 85% right in sign). RPBE met it. Trends between faces are barely tested. No measured case had a halogen, a precursor or a large ligand, or was on Mo or a silicide.", "In all 26 whole reactions that were checked against tabulated enthalpies (of metal halides, carbonyls and RuO₄), all four methods put the way from the gaseous precursor to the film too far uphill, by a mean 1.6 to 1.9 eV a molecule (47% to 57% of the mean size). Their spread doesn't show this error, and how it's shared among the steps is unknown.", "That check is of clean faces. Among spectators only two values were checked, water's binding among O on Ru and CO's barrier to burning among O on Rh (with 0.44 of a layer, against the measured 0.5), and the mean absolute error was 0.18 eV (20% of the mean size) in rev-vdW-DF2, 0.33 (37%) in r²SCAN+rVV10, 0.18 (21%) in optB88-vdW and 0.27 (30%) in RPBE. These are too few for a pass.", "A lower arrangement may exist. A fragment that is no step's reactant has seldom had such a start.", "Of 161 random states and tops on covered faces, a search twice as long from another seed found one lower by over 0.1 eV for 29 (18%), by 1.12 eV at most, and only a higher one for 25. It found one for 1 of the 2 that had none.", "In 14 random cases with no spin in the narrower cells, VASP's r²SCAN+rVV10 gave the saddles' heights over their two ends within 0.008 eV of this program's on average (1.0% of their mean size), and 0.04 eV at worst."], "outcome": "The top is a saddle that was converged on DFT's forces, with a negative curvature along its mode. DFT relaxations from its two sides gave the structures before and after it. Those could stop at 0.05 eV/Å, so either may be a shelf and no true minimum. It's the highest point of a path of several stages, not all of which DFT followed.", "top_above_the_reactants_eV": {"covered": {"rev-vdW-DF2": 0.64, "r²SCAN+rVV10": 1.03, "optB88-vdW": 0.62, "RPBE": 0.65, "range": "0.41 eV, 56% of their mean size (0.41 eV without RPBE)"}}, "top_above_the_free_molecule_eV": {"covered": {"rev-vdW-DF2": -1.26, "r²SCAN+rVV10": -0.51, "optB88-vdW": -1.4, "RPBE": 0.46, "range": "1.86 eV, 205% of their mean size (0.89 eV without RPBE)", "signs": "differ, but only by RPBE's"}}, "rates": {"about": "By transition-state theory, at kT/h over the highest in free energy of the top and the two sides, with no tunnelling, diffusion or count of equivalent paths. Where two fragments meet, a constant is per site, and is to be multiplied by both coverages. The adsorbate's atoms vibrate harmonically on a rigid slab, with imaginary modes and those under 50 cm⁻¹ raised to that, which understates the entropy of what is loosely bound. They leave out the layer's own vibrations and the entropy of its arrangements. The products apart have no energy here, so no rise to them is counted.", "°C": [200, 300, 400], "forward": {"rev-vdW-DF2_zero_point_change_to_the_top_eV": -0.03, "rev-vdW-DF2_prefactor_over_the_top_at_300_°C_per_s": "6.3e+12", "log10_rate_constant_per_s": {"rev-vdW-DF2": [6.2, 7.4, 8.3], "r²SCAN+rVV10": [2.1, 4.0, 5.4], "optB88-vdW": [6.5, 7.6, 8.4], "RPBE": [6.2, 7.4, 8.2], "range": [4.4, 3.6, 3.0], "range_without_RPBE": [4.4, 3.6, 3.0]}}, "from_the_gas": {"about": "Of an ideal gas that is trapped at every collision, and then either leaves or takes this step, on 15 sites a nm².", "collisions_per_site_and_s_at_10_Pa": [5200.0, 4700.0, 4300.0], "log10_chance_per_collision": {"rev-vdW-DF2": [0.0, 0.0, 0.0], "r²SCAN+rVV10": [-0.1, -0.3, -0.7], "optB88-vdW": [0.0, 0.0, 0.0], "RPBE": [-9.6, -8.6, -7.8], "range": [9.6, 8.6, 7.8], "range_without_RPBE": [0.1, 0.3, 0.7]}}}, "in_rev-vdW-DF2": {"apart": {"Ni(tmeda)Cl2*": "Ni to 1 Si; Cl to 1 Si; Cl to 1 Ni"}, "along_the_path": {"before": {"eV_against_the_top_on_the_structures_mesh": -0.06, "parting_Ni1–N6_Å": 2.27, "bonded": "Ni to 2 Si; N to 1 Si; Cl to 1 Si; Cl to 1 Ni"}, "top": {"eV_against_the_top_on_the_structures_mesh": 0.0, "parting_Ni1–N6_Å": 2.84, "bonded": "Ni to 2 Si; N to 1 Si; Cl to 1 Si; Cl to 1 Ni"}, "after": {"eV_against_the_top_on_the_structures_mesh": -0.93, "parting_Ni1–N6_Å": 5.12, "bonded": "Ni to 1 Ni and 3 Si; N to 1 Si; Cl to 1 Si"}}, "at_the_top": {"bonds_to_the_slab_Å": {"Ni1–Si(l)": [2.2], "Ni1–Si(s)": [2.32], "N17–Si(l)": [2.13], "Cl26–Si(s)": [2.45], "Cl27–Ni(s)": [2.47]}, "own_bonds_Å": {"C2–N6": 1.46, "N6–C7": 1.46, "N6–C11": 1.46, "C11–C14": 1.53, "C14–N17": 1.51, "N17–C18": 1.49, "N17–C22": 1.49, "Ni1–Cl26": 2.26, "Ni1–Cl27": 2.28}, "bader_charge_e": -0.96, "bader_charges_e": {"Ni1": 0.12, "C2": 0.32, "N6": -0.94, "C7": 0.33, "C11": 0.33, "C14": 0.27, "N17": -1.06, "C18": 0.27, "C22": 0.27, "Cl26": -0.59, "Cl27": -0.56}, "work_function_eV": {"the_layer_alone": 4.86, "with_it": 3.64}, "wavenumbers_cm-1": "19 41 52 62 68 88 97 103 121 133 152 159 181 187 198 207 218 244 258 261 264 290 308 319 349 397 436 446 464 537 752 793 876 950 972 1003 1012 1026 1057 1077 1082 1120 1142 1162 1178 1206 1245 1288 1308 1349 1377 1388 1396 1409 1415 1421 1427 1429 1433 1436 1440 1443 1452 1455 1462 2802 2829 2839 2917 2926 2929 2987 2995 3001 3003 3009 3016 3034 3042 3044 3053", "structure_Å": "Ni1 0.00 0.00 1.69; C2 -0.18 1.45 4.92; H3 -1.11 1.76 4.43; H4 0.62 2.13 4.62; H5 -0.31 1.53 6.02; N6 0.17 0.08 4.53; C7 1.42 -0.29 5.18; H8 1.74 -1.30 4.90; H9 2.22 0.40 4.88; H10 1.32 -0.25 6.29; C11 -0.91 -0.84 4.86; H12 -1.01 -0.92 5.97; H13 -1.85 -0.41 4.49; C14 -0.71 -2.26 4.31; H15 0.33 -2.42 3.99; H16 -0.92 -2.99 5.11; N17 -1.56 -2.71 3.14; C18 -1.42 -4.19 3.07; H19 -1.81 -4.64 4.00; H20 -1.98 -4.58 2.21; H21 -0.36 -4.45 2.95; C22 -3.01 -2.39 3.33; H23 -3.34 -2.74 4.32; H24 -3.18 -1.31 3.22; H25 -3.58 -2.91 2.55; Cl26 2.05 -0.88 2.09; Cl27 -2.04 0.89 2.20; Si(s) 0.28 0.16 -0.61; Si(l) -0.90 -1.96 1.26; Si(s) 2.78 -1.40 -0.19; Ni(s) -2.13 0.54 -0.24"}}, "notes": ["Each method takes the free molecule at its own lowest spin, with 0 unpaired electrons in rev-vdW-DF2, but 2 in r²SCAN+rVV10 and 2 in RPBE. On the surface they all began from rev-vdW-DF2's spin, so one that favours another may bind it too weakly, by up to several tenths of an eV.", "The clean face's top is no saddle.", "Past the top further bonds part, to give NiCl* + tmeda* + Cl*, so the path doesn't end at the equation's products.", "The two faces' tops are bound in unlike ways, so their difference includes a change of path."], "doubts": ["Some of these results are doubtful; see the notes after them."], "notes_on_the_results": {"doubts": ["In rev-vdW-DF2 1 of 4 starts of Ni(tmeda)Cl2* didn't stay as they were. The lowest of those became Ni(tmeda)* + 2 Cl*, 0.85 eV below the given state, which may be short-lived.", "On PET-MAD 17 of 112 starts of Ni(tmeda)Cl2* on the clean face broke up, so it may split as it lands. Its state is only the lowest that stayed whole.", "On a rigid slab the saddle has no imaginary mode, so its lowest one is left out of the rates.", "The top moves an atom of the slab or the layer by 0.86 Å, so it doesn't simply lie on the face as that was cut."]}, "run_times": ["a search for a fragment's layers with the learned potential PET-MAD (148 atoms): 4,664 s on 16 vCPUs (AMD EPYC).", "anneals by molecular dynamics, and relaxations with a learned potential, and not DFT (124 atoms): 151 s on one shared H100.", "relaxations with a learned potential, and not DFT (124 atoms): 2 s on one shared H100.", "rev-vdW-DF2 relaxation of a slab in our DFT code, 3 runs (124 atoms): 128 to 433 s each on 16 vCPUs (AMD EPYC, Intel Xeon).", "rev-vdW-DF2 single point on a slab in our DFT code, with a search for lower electronic states, 4 runs (124 to 151 atoms): 108 to 1,429 s each on 16 vCPUs (AMD EPYC, Intel Xeon).", "a search for a fragment's poses with the learned potential PET-MAD (151 atoms): 4,118 s on 16 vCPUs (Intel Xeon).", "a search for a step's saddles with the learned potential PET-MAD (151 atoms): 9,120 s on 16 vCPUs (AMD EPYC).", "rev-vdW-DF2 search for a saddle and its ends in our DFT code, with the learned potential PET-MAD choosing the steps (151 atoms): 5,898 s on 16 vCPUs (AMD EPYC).", "r²SCAN+rVV10 single point on a slab in our DFT code, with a search for lower electronic states, 2 runs (124 to 151 atoms): 356 to 975 s each on 16 vCPUs (AMD EPYC, Intel Xeon).", "optB88-vdW single point on a slab in our DFT code, with a search for lower electronic states, 2 runs (124 to 151 atoms): 136 to 252 s each on 16 vCPUs (AMD EPYC, Intel Xeon).", "RPBE single point on a slab in our DFT code, with a search for lower electronic states, 2 runs (124 to 151 atoms): 50 to 113 s each on 16 vCPUs (AMD EPYC, Intel Xeon).", "rev-vdW-DF2 force constants of an adsorbate by finite differences in our DFT code, 5 runs (151 atoms): 1,232 to 4,067 s each on 16 vCPUs (AMD EPYC, Intel Xeon)."]}